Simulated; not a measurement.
{"formula": "BiVO4", "space_group": "I4_1/a", "property": "point defect", "of": {"defect": "Ce on Bi's site"}, "method": {"name": "HSE06 supercell at one k-point, with the atoms held where r²SCAN left them after a search in PBEsol, and corrected for its size", "program": "VASP 6.6.1, with our DFT code for the band gap and the permittivities, and pydefect 0.10.1 for the correction", "known_error": "Levels of a 4f shell weren't checked against measurement, but in r²SCAN Eu's lay 1.1 and 2.9 eV nearer the valence band, in two crystals, than an empirical model of spectra puts them."}, "notes": ["Charges from +1 to −1 were calculated, in a supercell of 60 atoms whose images lie 10.0 Å apart. There, at one mean-value k-point, away from Γ, VASP relaxed nine defect structures with PBEsol, and then, with r²SCAN, the best at each charge that the defect held. A relaxation stops, often at its first step in the second functional, once it is predicted to gain under 4 meV more in the first or 8 meV in the second, and that gain is counted. One that runs out of steps may have up to 50 meV left. The size correction (after Kumagai and Oba) uses a static permittivity of 67 to 90 by axis.", "The remaining notes are on the crystal's structure and ground state.", "With spin–orbit coupling a gap in r²SCAN is usually too narrow, so it needn't be nearer the real one than the gap without."], "caution": "Some of these results are doubtful; see the notes after them.", "values": {"stable_charges": null, "transition_levels": null}, "structure": {"origin_choice": 2, "cell": {"a": 5.121, "c": 11.621}, "sites": [["Bi", "4a", 0, 0.25, 0.125], ["V", "4b", 0, 0.25, 0.625], ["O", "16f", 0.1391, 0.0011, 0.7037]], "relaxed_in": "r²SCAN", "starting_structure": "a measured one from the Crystallography Open Database"}, "ground_state": {"method": "r²SCAN", "program": "our DFT code", "energy_above_hull_meV_per_atom": 0, "magnetic_order": "none"}, "notes_on_the_results": {"notes": ["VASP then ran HSE06 on three of the defect's structures and on the perfect cell, with the atoms held. Those are the states that were stable in r²SCAN or might become so, and the hybrid hasn't tested any other charge. The valence-band top is the perfect cell's highest level, moved by r²SCAN's step from its k-point to the true top, and the gap of 3.3 eV is HSE06's by our DFT code. These values leave out spin–orbit coupling, which narrows the ground state's gap by 0.14 eV.", "Its levels in HSE06 aren't settled, since not every run finished soundly.", "Counting from the valence-band top, the study from r²SCAN's energies, in the same gap, has (+1/0) at 1.87 eV.", "These further numbers aren't settled. By HSE06's own states, at +1 and 0, (+1/0) lies 1.44 eV above the valence-band top.", "The remaining notes are on the crystal's structure and ground state.", "The crystal's relaxation began in space group C2/c with 12 atoms in the primitive cell, and ended within 0.03 Å of the higher symmetry of space group I4_1/a.", "Without spin–orbit coupling, a wide gap in r²SCAN of an oxide of Bi is typically within about 10% of the measured edge of absorption."]}, "run_times": {"this_property": ["Our DFT code, r²SCAN single point (12 atoms, 75 k-points): 6 s on 4 vCPUs (AMD EPYC).", "Our DFT code, HSE06 single point with band energies (12 atoms, 75 k-points, bands at 5 k-points): 73 s on 16 vCPUs (AMD EPYC).", "Our DFT code, r²SCAN single point with band energies (12 atoms, 128 k-points, bands at 4 k-points): 7 s on 4 vCPUs (AMD EPYC).", "Our DFT code, r²SCAN DFPT Γ-point phonons, permittivity and Born charges with their ground state (12 atoms, 128 k-points, further k-points of its own for the field's response): 29 s on 16 vCPUs (AMD EPYC).", "Our DFT code, r²SCAN DFPT Γ-point phonons with their ground state (12 atoms, 432 k-points): 52 s on 16 vCPUs (Intel Xeon).", "pydefect, finite-size charge corrections, 10 runs: 2 to 3 s each on 4 vCPUs, summing to 21 s.", "Its runs, timed or not, include those on the perfect crystal, and the semilocal search for the defect's structures."]}}